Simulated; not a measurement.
{"material": "amorphous Si₀.₆P₀.₄O₂.₂ on monolayer WS₂", "family": "amorphous insulators on monolayer channels", "design": {"channel": "WS2", "host": "Si", "guest": "P", "share": 0.4, "nitrogen": 0}, "what": "one cell of amorphous Si₀.₆P₀.₄O₂.₂", "formula": "O77P14Si21", "method": "Quenched from the melt with the learned potential PET-MAD, which also gave the vibrations, and relaxed with its cell in r²SCAN (our DFT code). The gap with vibrations is from one snapshot, so its difference from the gap at rest is noisy. A gap is at Γ. It passes over one filled level for every 20 anions, and up to as many empty ones that are spread over fewer than ten atoms. The optical permittivity is from r²SCAN in VASP.", "check_against_measurements": {"summary": "This method failed its check, against 20 barriers for holes by photoemission on MoS₂ and WS₂ of one or more layers. A change of insulator was 1.31 eV off (root mean square), where 0.5 was allowed and predicting no change gives 1.28. The values were 1.0 eV off, and the worst, one each of TiO₂ and ZnO, 2.5 eV. Three changes of channel on silica were 0.95 eV off, against 0.57. Six conduction edges by internal photoemission were from 0.4 eV too low to 1.4 eV too high. These figures are from before hydrogen was tethered to the anions in the melt. The channel's gap, which the barrier for electrons subtracts, is unchecked, as are the density, the permittivity and the bonds.", "properties": {}}, "caveats": ["By our own rule, a cell is partly crystallised if its cations' strongest Bragg peak is over half a perfect crystal's. Glassy ones have 0.15 to 0.4 of it, and some lie between.", "The hybrid's gaps of these glasses can miss those of real films by about 2 eV either way. Silica's is 9.9 eV against a measured 8.9 (Afanas'ev and Stesmans, 2000)."], "quench_ps": 13.8, "partly_crystallised": false, "density_g_cm3": 1.813, "optical_permittivity_zz": 1.853, "gap_ev": {"r2scan": 5.43, "hse06": 6.558, "dielectric_dependent_pbe0": 10.344, "dielectric_dependent_pbe0_with_vibrations": 10.153}, "cations": {"P": {"anions_around": 3.929, "median_bond_angstrom": 1.57}, "Si": {"anions_around": 4.048, "median_bond_angstrom": 1.616}}, "largest_force_left_ev_angstrom": 0.048, "structure_from_learned_potential": {"lattice_angstrom": [[12.833, 0.0, 0.0], [0.0, 12.833, 0.0], [0.0, 0.0, 12.833]], "sites_fractional": [["P", 0.5804, 0.6717, 0.0764], ["O", 0.0499, 0.7869, 0.7654], ["O", 0.0982, 0.6072, 0.7626], ["O", 0.7166, 0.6898, 0.7052], ["O", 0.7184, 0.1505, 0.1054], ["P", 0.4985, 0.8755, 0.7633], ["P", 0.4545, 0.7904, 0.334], ["O", 0.617, 0.1633, 0.8388], ["O", 0.0394, 0.6297, 0.0383], ["O", 0.1286, 0.8959, 0.2822], ["O", 0.8029, 0.2101, 0.5378], ["Si", 0.0254, 0.9459, 0.2192], ["Si", 0.3707, 0.2541, 0.8055], ["O", 0.7537, 0.5084, 0.786], ["O", 0.4575, 0.2692, 0.8925], ["O", 0.8843, 0.3893, 0.5568], ["O", 0.9119, 0.6073, 0.7019], ["O", 0.5858, 0.9913, 0.1223], ["O", 0.2774, 0.0447, 0.6077], ["P", 0.966, 0.5712, 0.1029], ["O", 0.0468, 0.4958, 0.6179], ["O", 0.9342, 0.2379, 0.6794], ["P", 0.1434, 0.0011, 0.3497], ["Si", 0.5098, 0.8953, 0.1466], ["O", 0.9277, 0.958, 0.7523], ["O", 0.607, 0.3712, 0.8097], ["O", 0.0893, 0.1595, 0.7916], ["O", 0.1164, 0.9533, 0.6791], ["O", 0.4174, 0.956, 0.7015], ["O", 0.1362, 0.3805, 0.4808], ["Si", 0.1477, 0.0267, 0.5831], ["Si", 0.3573, 0.4451, 0.6488], ["O", 0.2642, 0.2298, 0.8657], ["O", 0.7744, 0.0622, 0.7643], ["O", 0.7905, 0.9611, 0.1337], ["Si", 0.693, 0.7966, 0.6416], ["P", 0.8218, 0.8468, 0.1623], ["O", 0.435, 0.4276, 0.5481], ["Si", 0.8026, 0.6223, 0.7688], ["O", 0.0731, 0.9365, 0.8918], ["O", 0.8496, 0.5902, 0.0682], ["O", 0.9835, 0.4513, 0.8049], ["Si", 0.8274, 0.9899, 0.6736], ["P", 0.8068, 0.0862, 0.5093], ["O", 0.6389, 0.2904, 0.9981], ["O", 0.5254, 0.9169, 0.8651], ["P", 0.3716, 0.6195, 0.0046], ["Si", 0.3114, 0.8387, 0.0302], ["Si", 0.8033, 0.6873, 0.9996], ["Si", 0.515, 0.518, 0.5949], ["O", 0.353, 0.5176, 0.0476], ["Si", 0.1169, 0.9723, 0.0043], ["O", 0.1266, 0.9741, 0.4702], ["O", 0.6773, 0.6813, 0.0018], ["Si", 0.7246, 0.1031, 0.8675], ["Si", 0.6886, 0.4187, 0.7274], ["P", 0.0049, 0.5316, 0.7283], ["O", 0.2375, 0.0618, 0.333], ["Si", 0.6973, 0.0281, 0.079], ["O", 0.2366, 0.4739, 0.6269], ["O", 0.7063, 0.0129, 0.9544], ["O", 0.3203, 0.7153, 0.0633], ["O", 0.3175, 0.8366, 0.9032], ["O", 0.1237, 0.3256, 0.6732], ["O", 0.3561, 0.7515, 0.2938], ["O", 0.7937, 0.193, 0.9302], ["O", 0.9776, 0.5063, 0.1943], ["O", 0.6643, 0.7703, 0.5219], ["O", 0.491, 0.6548, 0.9891], ["O", 0.3969, 0.1504, 0.7266], ["O", 0.1646, 0.0873, 0.9762], ["O", 0.583, 0.5926, 0.156], ["O", 0.4649, 0.8136, 0.4574], ["O", 0.0335, 0.0441, 0.3044], ["Si", 0.0386, 0.9132, 0.772], ["O", 0.6252, 0.4703, 0.6313], ["O", 0.9293, 0.864, 0.2195], ["O", 0.112, 0.7129, 0.5896], ["O", 0.7597, 0.3188, 0.6922], ["O", 0.4004, 0.9069, 0.0856], ["O", 0.2637, 0.0374, 0.8036], ["O", 0.9028, 0.0437, 0.5786], ["O", 0.8084, 0.0733, 0.3969], ["O", 0.4302, 0.5422, 0.6911], ["O", 0.4953, 0.8897, 0.273], ["O", 0.2008, 0.892, 0.0522], ["O", 0.3579, 0.3481, 0.7273], ["O", 0.5542, 0.7136, 0.3394], ["O", 0.5322, 0.6181, 0.5236], ["O", 0.7908, 0.8682, 0.6595], ["P", 0.849, 0.2962, 0.6102], ["Si", 0.5828, 0.2749, 0.8855], ["O", 0.7251, 0.0339, 0.5808], ["O", 0.4355, 0.771, 0.7567], ["O", 0.8329, 0.6784, 0.8781], ["O", 0.5617, 0.7875, 0.1071], ["P", 0.7502, 0.2466, 0.0339], ["O", 0.3353, 0.6334, 0.8864], ["Si", 0.3297, 0.7419, 0.8224], ["P", 0.1227, 0.7132, 0.7019], ["Si", 0.0583, 0.2172, 0.6822], ["P", 0.3391, 0.0467, 0.7101], ["O", 0.848, 0.7961, 0.0509], ["O", 0.0352, 0.9842, 0.0993], ["O", 0.0989, 0.1415, 0.59], ["O", 0.7479, 0.7847, 0.2215], ["P", 0.1351, 0.4148, 0.5878], ["O", 0.2372, 0.7376, 0.7387], ["O", 0.5857, 0.8574, 0.6837], ["Si", 0.189, 0.1307, 0.8624], ["Si", 0.5618, 0.725, 0.4669], ["O", 0.8184, 0.3228, 0.0807]]}, "structure_after_r2scan": {"lattice_angstrom": [[12.911, 0.619, -1.115], [0.619, 12.775, 0.195], [-1.115, 0.195, 12.654]], "sites_fractional": [["P", 0.6325, 0.6507, 0.1134], ["O", 0.0883, 0.7946, 0.7981], ["O", 0.0908, 0.6082, 0.7672], ["O", 0.7036, 0.7081, 0.7215], ["O", 0.7441, 0.1252, 0.1164], ["P", 0.4945, 0.8572, 0.7647], ["P", 0.4351, 0.8153, 0.2966], ["O", 0.629, 0.1729, 0.8297], ["O", 0.0799, 0.6016, 0.0092], ["O", 0.1686, 0.9392, 0.3061], ["O", 0.7741, 0.2378, 0.5225], ["Si", 0.0579, 0.9509, 0.2166], ["Si", 0.3666, 0.2644, 0.8153], ["O", 0.7489, 0.509, 0.7817], ["O", 0.473, 0.2785, 0.894], ["O", 0.8239, 0.4227, 0.5595], ["O", 0.8935, 0.6183, 0.7141], ["O", 0.6152, 0.9756, 0.1213], ["O", 0.2518, 0.0542, 0.6271], ["P", 0.0342, 0.5128, 0.0514], ["O", 0.0086, 0.5164, 0.6121], ["O", 0.9165, 0.2629, 0.6757], ["P", 0.1253, 0.0367, 0.3697], ["Si", 0.5443, 0.8829, 0.1371], ["O", 0.9146, 0.9194, 0.7257], ["O", 0.6064, 0.3833, 0.8139], ["O", 0.0947, 0.1871, 0.7933], ["O", 0.1007, 0.9658, 0.6893], ["O", 0.4115, 0.9626, 0.7356], ["O", 0.0613, 0.4136, 0.4567], ["Si", 0.1217, 0.039, 0.5936], ["Si", 0.3217, 0.4529, 0.6398], ["O", 0.2775, 0.2409, 0.8844], ["O", 0.7825, 0.0438, 0.7773], ["O", 0.8227, 0.9292, 0.1364], ["Si", 0.6619, 0.8031, 0.6346], ["P", 0.88, 0.8186, 0.1775], ["O", 0.3919, 0.4351, 0.5437], ["Si", 0.7942, 0.6215, 0.7795], ["O", 0.0585, 0.9685, 0.8883], ["O", 0.9198, 0.5458, 0.0741], ["O", 0.9975, 0.4513, 0.8053], ["Si", 0.8028, 0.9908, 0.6644], ["P", 0.7612, 0.1129, 0.5067], ["O", 0.6674, 0.2829, 0.0026], ["O", 0.5525, 0.8552, 0.8731], ["P", 0.4206, 0.6059, 0.0103], ["Si", 0.335, 0.8286, 0.0153], ["Si", 0.8425, 0.6512, 0.0252], ["Si", 0.4642, 0.5299, 0.5892], ["O", 0.4068, 0.5041, 0.0543], ["Si", 0.1326, 0.9841, 0.0012], ["O", 0.1044, 0.9854, 0.479], ["O", 0.726, 0.6421, 0.0496], ["Si", 0.734, 0.0928, 0.8716], ["Si", 0.6698, 0.4285, 0.7273], ["P", 0.9955, 0.5403, 0.7307], ["O", 0.1857, 0.1262, 0.3875], ["Si", 0.7199, 0.0071, 0.0824], ["O", 0.1971, 0.4849, 0.6016], ["O", 0.7079, 0.0034, 0.9539], ["O", 0.3624, 0.7039, 0.056], ["O", 0.3197, 0.8206, 0.8844], ["O", 0.1024, 0.3387, 0.652], ["O", 0.3363, 0.8167, 0.2219], ["O", 0.813, 0.1653, 0.949], ["O", 0.0721, 0.4039, 0.0784], ["O", 0.6197, 0.7509, 0.5227], ["O", 0.5388, 0.6345, 0.0164], ["O", 0.3822, 0.1571, 0.7416], ["O", 0.1784, 0.098, 0.9867], ["O", 0.6415, 0.5809, 0.2061], ["O", 0.4315, 0.8358, 0.4194], ["O", 0.0145, 0.0471, 0.2887], ["Si", 0.0342, 0.9164, 0.7731], ["O", 0.5855, 0.49, 0.6319], ["O", 0.996, 0.8468, 0.2152], ["O", 0.0603, 0.7385, 0.6026], ["O", 0.7333, 0.325, 0.6864], ["O", 0.4354, 0.8931, 0.0526], ["O", 0.2685, 0.0491, 0.827], ["O", 0.8659, 0.0512, 0.575], ["O", 0.7367, 0.0968, 0.3929], ["O", 0.3901, 0.551, 0.683], ["O", 0.5138, 0.888, 0.2575], ["O", 0.2265, 0.8915, 0.0315], ["O", 0.3332, 0.3578, 0.7274], ["O", 0.505, 0.7043, 0.3275], ["O", 0.4591, 0.6337, 0.5137], ["O", 0.7429, 0.8853, 0.6287], ["P", 0.8128, 0.3197, 0.6048], ["Si", 0.5954, 0.2804, 0.885], ["O", 0.6925, 0.078, 0.5871], ["O", 0.4229, 0.7662, 0.7361], ["O", 0.8364, 0.6559, 0.8984], ["O", 0.6134, 0.7719, 0.1288], ["P", 0.7783, 0.2198, 0.0512], ["O", 0.3841, 0.6203, 0.8843], ["Si", 0.3402, 0.7245, 0.8093], ["P", 0.113, 0.7158, 0.712], ["Si", 0.0407, 0.2384, 0.6767], ["P", 0.3281, 0.0553, 0.7327], ["O", 0.8877, 0.7588, 0.0708], ["O", 0.0659, 0.9877, 0.0973], ["O", 0.0615, 0.1542, 0.5886], ["O", 0.8351, 0.7603, 0.2548], ["P", 0.0896, 0.4348, 0.5681], ["O", 0.2362, 0.7033, 0.7266], ["O", 0.5541, 0.863, 0.6703], ["Si", 0.1992, 0.1499, 0.8778], ["Si", 0.5102, 0.7235, 0.4563], ["O", 0.8542, 0.2817, 0.1096]]}, "run_times": ["r²SCAN and HSE06 on the channel in our DFT code, 2 runs (3 to 12 atoms): 22 to 28 s each on 16 vCPUs (AMD EPYC, Intel Xeon).", "melt, quench and vibrations of the glass with PET-MAD, 6 runs (112 atoms): 1,747 to 2,928 s each on 4 vCPUs (AMD EPYC).", "r²SCAN relaxation of the glass in our DFT code, 6 runs (112 atoms): 203 to 771 s each on 16 vCPUs (AMD EPYC, Intel Xeon).", "levels of the glass in our DFT code, once with HSE06 and twice with dielectric-dependent PBE0, 6 runs (112 atoms): 220 to 717 s each on 16 vCPUs (AMD EPYC, Intel Xeon).", "melt and quench of the film with PET-MAD, 16 runs (140 atoms): 918 to 2,385 s each on 4 vCPUs (AMD EPYC, Intel Xeon).", "relaxation of the sheet on the film with PET-MAD and D3, 16 runs (176 atoms): 372 to 1,249 s each on 4 vCPUs (AMD EPYC, Intel Xeon).", "r²SCAN+rVV10 relaxation of the stack in our DFT code, 16 runs (176 atoms): 63 to 156 s each on 16 vCPUs (AMD EPYC)."]}